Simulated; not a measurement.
{"formula": "Y2MgF8", "space_group": "C2/m", "property": "electric field gradients and quadrupole couplings", "method": {"name": "r²SCAN", "program": "dft", "known_error": "In our tests on 74 crystals, 83 quadrupole couplings of various elements lay typically 10% from the measured ones, and within 25% four times in five, though small ones can be far off."}, "notes": ["The gradients are for atoms at rest. Vzz is the tensor's principal value of largest size. A coupling is the size of eQVzz/h, for the isotope's tabulated quadrupole moment Q (Stone, IAEA, INDC(NDS)-0833, 2021). A site's number counts its element's sites in the structure's order.", "The remaining notes are on the crystal's structure and ground state.", "The gap of a halide in r²SCAN is typically 25 to 35% too narrow, by our tests."], "caution": "Some of these results are doubtful; see the notes after them.", "values": {"sites": {"Y": {"Vzz_1e21_V_per_m2": 8.22, "asymmetry": 0.72}, "Mg": {"Vzz_1e21_V_per_m2": -2.11, "asymmetry": 0.23, "Vzz_axis": "towards a neighbouring F", "isotope": "25Mg", "quadrupole_coupling_size_MHz": 10.1, "highest_NQR_line_MHz": 3.01}, "F1": {"Vzz_1e21_V_per_m2": 5.19, "asymmetry": 0.39}, "F2": {"Vzz_1e21_V_per_m2": -3.35, "asymmetry": 0.84}, "F3": {"Vzz_1e21_V_per_m2": -4.45, "asymmetry": 0.41}}}, "structure": {"cell": {"a": 9.401, "b": 7.015, "c": 4.549, "beta": 108.85}, "sites": [["Y", "4i", 0.3238, 0, 0.6205], ["Mg", "2a", 0, 0, 0], ["F", "4i", 0.1328, 0, 0.7631], ["F", "4i", 0.4191, 0, 0.2003], ["F", "8j", 0.1432, 0.1909, 0.2663]], "relaxed_in": "r²SCAN", "starting_structure": "a calculated one from the Alexandria database"}, "ground_state": {"method": "r²SCAN", "program": "dft", "energy_above_hull_meV_per_atom": 41, "magnetic_order": "none"}, "notes_on_the_results": {"notes": ["Where the asymmetry is near 1, Vzz's sign and axis say little.", "The remaining notes are on the crystal's structure and ground state.", "Learned potentials relaxed some other structures of this formula and put them higher, and DFT didn't calculate them, so one may still be lower."]}, "run_times": {"this_property": ["r²SCAN single point with electric field gradients (11 atoms, 256 k-points): 7 s on 4 vCPUs (AMD EPYC)."]}}